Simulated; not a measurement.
{"formula": "GaAlAs2", "space_group": "P-4m2", "property": "self-trapping of a carrier as a small polaron", "of": {"carrier": "hole"}, "method": {"name": "r²SCAN supercell at one k-point, searched from several distortions in PBEsol, with the carrier's self-interaction avoided by taking its energy from an orbital of the distorted, neutral cell and its forces from a run with a twentieth of it", "program": "VASP 6.6.1, with our DFT code for the permittivities", "known_error": "In 34 cases in oxides and halides, of which only three were free holes, it agreed with measurement on whether a carrier traps itself."}, "notes": ["A starting distortion around a single atom was calculated for As and Ga, and for no other element.", "The remaining notes are on the crystal's structure and ground state.", "The gap in r²SCAN is typically 20 to 30% too narrow, by our tests."], "caution": "Some of these results are doubtful; see the notes after them.", "values": {"trapping_energy_eV": 0.0}, "structure": {"cell": {"a": 4.013, "c": 5.668}, "sites": [["Ga", "1a", 0, 0, 0], ["Al", "1c", 0.5, 0.5, 0.5], ["As", "2g", 0, 0.5, 0.2507]], "relaxed_in": "r²SCAN", "starting_structure": "an ordered model of a disordered alloy, made by putting other elements into a structure from the Materials Project or the Crystallography Open Database and relaxing it with the learned potential PET-OMat"}, "ground_state": {"method": "r²SCAN", "program": "our DFT code", "energy_above_hull_meV_per_atom": 4, "magnetic_order": "none"}, "notes_on_the_results": {"notes": ["The supercell has 48 atoms, and its images lie 10.6 Å apart. In that cell, at one mean-value k-point, away from Γ, VASP relaxed two starting distortions with PBEsol, in which none bound the hole, and then the likeliest of them with r²SCAN. In r²SCAN, at that k-point, the undistorted cell's highest filled orbital is 80% on As and 15% on Ga, counting only what lies within spheres about the atoms.", "No self-trapped hole was found. From the likeliest starting structure it spread too far to count as localised in both functionals, even when the forces that it exerts on the atoms were artificially increased. So the trapping energy is given as 0. A large polaron, wider than the cell, isn't ruled out.", "Another form of this crystal is 1 meV per atom lower, so this one may be unstable to a distortion that this supercell can't hold."]}, "run_times": {"this_property": ["Our DFT code, r²SCAN single point (4 atoms, 96 k-points): 5 s on 4 vCPUs (AMD EPYC).", "Our DFT code, r²SCAN DFPT Γ-point phonons, permittivity and Born charges with their ground state (4 atoms, 150 k-points, 968-point k-mesh for the density and further k-points of its own for the field's response): 52 s on 4 vCPUs (AMD EPYC)."]}}